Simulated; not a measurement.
{"fragment": "Cl", "formula": "Cl", "covered_by": "Cl*, 12 in the cell, or 7.6 a nm²", "face": "IrSi(011)", "about": "Part of a network of reactions for the thermal atomic layer deposition of IrSi on itself. The slab was cut from the crystal at rev-vdW-DF2's lattice (a = 5.556, b = 3.295, c = 6.265 Å), and is 7.4 Å thick, with its lowest 50% of atoms held and Si outermost. In rev-vdW-DF2 it had the lowest surface energy, by only 1 to 3%, of 38 endings of 9 low-index faces that aren't polar, each in its smallest cell, at chemical potentials midway between those of the film's equilibria with its two neighbouring solids. In rev-vdW-DF2's tests of this slab with Cl, CO and an adatom, a finer k-mesh than the energies' moved an energy of adsorption by up to 0.03 eV (1.6%), and more held layers by 0.07 eV (4.1%), where the percentages are of those energies' mean size.", "method": "Plane-wave PAW DFT in our DFT code. rev-vdW-DF2 made the structures and vibrations, from starts that learned potentials proposed, and r²SCAN+rVV10, optB88-vdW and RPBE are single points on those structures. optB88-vdW is close kin to rev-vdW-DF2, so their agreement shows little. RPBE has no dispersion, so it binds large fragments too weakly, to the slab and to each other. A star marks what is adsorbed. Energies are electronic, with no zero-point energy unless they say so. PET-MAD ran with D3 dispersion. The slab is Ir48Si48, with its lowest 48 atoms held, in a cell of 1.57 nm² by 22.5 Å, with a dipole correction. Its k-mesh is 2×2 shifted for structures and 2×2 shifted for energies, which are extrapolated from a Gaussian smearing of 0.2 eV. Each energy had a search for lower electronic states. rev-vdW-DF2's also tested for a magnet, and the other methods have spin only where it found one. In a bond or a structure the slab's atoms are marked (s) and the layer's (l), and z is from the slab's highest atom under the layer alone. Atoms count as bonded within 1.22 times the sum of their covalent radii plus 0.1 Å, and hollows of different stacking aren't told apart. Wavenumbers are with the slab held still, so by the reduced mass the stretch of a bond to one of its atoms is too low, by up to about half where that atom is much the lighter. The layer is held still too, so the stretch of a heavy atom's bond to one of its light atoms can be several times too low. The layer's copies are spectators, and whatever the equation names is added to them. Every structure has that same count, which stay whole on the slab but are arranged anew, and its energy is taken against the layer alone, as its own search arranged it, which needn't be the lowest way. What is added can squeeze the spectators into the rest of a small cell, which can cost more than on a wide face at this coverage. Only a metal atom that is added, bare or in a complex, may bond to spectators, and not if one of its ligands is their like. Any other bond to one counts as another species, and so as another step. Whether such a layer would form, or last at a process's temperature, isn't tested here.", "the_layer_alone_in_rev-vdW-DF2": {"copies_by_their_bonds": {"Cl to 1 Si": 8, "Cl to 2 Ir": 4}}, "known_errors": ["Against 9 binding energies of H, O and small molecules on Ru, Rh and Ir, derived from measurements, the mean absolute error was 0.33 eV (29% of the mean size) in rev-vdW-DF2, 0.49 (43%) in r²SCAN+rVV10, 0.33 (29%) in optB88-vdW and 0.29 (25%) in RPBE. In rev-vdW-DF2, all of them were too strong. RPBE's error is mostly that of NH₃ and two alkanes, which it binds too weakly or not at all. In rev-vdW-DF2, 7 differences between them of over 0.2 eV (0.61 on average) were 25% off, and 100% had the right sign. So rev-vdW-DF2 missed our pass mark (0.2 eV and 25%, with differences under 50% off and 85% right in sign). Trends between faces are barely tested. No measured case had a halogen, a precursor or a large ligand, or was on Mo or a compound.", "That check is of clean faces. Among spectators only two values were checked, water's binding among O on Ru and CO's barrier to burning among O on Rh (with 0.44 of a layer, against the measured 0.5), and the mean absolute error was 0.18 eV (20% of the mean size) in rev-vdW-DF2, 0.33 (37%) in r²SCAN+rVV10, 0.18 (21%) in optB88-vdW and 0.27 (30%) in RPBE. These are too few for a pass.", "A lower arrangement may exist. A fragment that is no step's reactant has seldom had such a start.", "Of 161 random states and tops on covered faces, a search twice as long from another seed found one lower by over 0.1 eV for 29 (18%), by 1.12 eV at most, and only a higher one for 25. It found one for 1 of the 2 that had none.", "In 14 random cases with no spin in the narrower cells, VASP's r²SCAN+rVV10 gave the saddles' heights over their two ends within 0.008 eV of this program's on average (1.0% of their mean size), and 0.04 eV at worst."], "search": "The learned potential PET-MAD relaxed 60 starts, and then 32 changes to the lowest. Another learned potential relaxed the lowest again. DFT relaxed 5 of the proposed structures.", "reaction": "Cl(g) → Cl*", "its_energy_eV": {"covered": {"rev-vdW-DF2": -2.52, "r²SCAN+rVV10": -2.53, "optB88-vdW": -2.46, "RPBE": -1.64, "range": "0.89 eV, 39% of their mean size (0.07 eV without RPBE)", "signs": "agree"}, "clean": {"rev-vdW-DF2": -3.65, "r²SCAN+rVV10": -3.8, "optB88-vdW": -3.61, "RPBE": -3.3}}, "rise_from_the_clean_face_eV": {"rev-vdW-DF2": 1.13, "r²SCAN+rVV10": 1.27, "optB88-vdW": 1.15, "RPBE": 1.66, "range": "0.53 eV, 41% of their mean size (0.14 eV without RPBE)", "signs": "agree"}, "in_rev-vdW-DF2": {"bonded": "Cl to 1 Si", "bonded_on_the_clean_face": "Cl to 1 Si", "bonds_to_the_slab_Å": {"Cl1–Si(s)": [2.06]}, "bader_charge_e": -0.7, "work_function_eV": {"the_layer_alone": 5.96, "with_it": 5.97}, "to_the_nearest_spectators_Å": ["Cl1–Cl(l) 3.57", "Cl1–Cl(l) 3.63", "Cl1–Cl(l) 4.00"], "structure_Å": "Cl1 0.00 0.00 2.00; Si(s) 0.30 -0.21 -0.04; Cl(l) 2.61 2.43 2.12; Cl(l) -1.27 -3.40 2.04; Cl(l) 1.84 -3.43 1.09"}, "run_times": ["a search for a fragment's layers with the learned potential PET-MAD (120 atoms): 4,595 s on 16 vCPUs (AMD EPYC).", "anneals by molecular dynamics, and relaxations with a learned potential, and not DFT (108 atoms): 112 s on one shared H100.", "relaxations with a learned potential, and not DFT, 2 runs (108 to 109 atoms): 1 to 2 s each on one shared H100.", "rev-vdW-DF2 relaxation of a slab in our DFT code, 10 runs (108 to 109 atoms): 93 to 174 s each on 16 vCPUs (AMD EPYC, Intel Xeon).", "rev-vdW-DF2 single point on a slab in our DFT code, with a search for lower electronic states, 4 runs (108 to 109 atoms): 50 to 317 s each on 16 vCPUs (AMD EPYC, Intel Xeon).", "a search for a fragment's poses with the learned potential PET-MAD (97 atoms): 116 s on 16 vCPUs (Intel Xeon).", "a search for a fragment's poses among spectators with the learned potential PET-MAD (109 atoms): 240 s on 16 vCPUs (AMD EPYC).", "r²SCAN+rVV10 single point on a slab in our DFT code, with a search for lower electronic states, 2 runs (108 to 109 atoms): 220 to 223 s each on 16 vCPUs (Intel Xeon).", "optB88-vdW single point on a slab in our DFT code, with a search for lower electronic states, 2 runs (108 to 109 atoms): 63 to 90 s each on 16 vCPUs (AMD EPYC, Intel Xeon).", "RPBE single point on a slab in our DFT code, with a search for lower electronic states, 2 runs (108 to 109 atoms): 39 to 62 s each on 16 vCPUs (AMD EPYC, Intel Xeon).", "rev-vdW-DF2 force constants of an adsorbate by finite differences in our DFT code (109 atoms): 124 s on 16 vCPUs (AMD EPYC)."]}